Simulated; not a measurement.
{"formula": "Sm3AlC", "space_group": "Pm-3m", "property": "optical response and colour of a metal", "method": {"name": "r²SCAN", "program": "our DFT code", "known_error": "In our tests on 21 metals, its reflectance near 633 nm missed the measured one by 4 percentage points in the median, but by 19 to 28 in copper, TiN and AuAl₂, and in an earlier test by 38 in VN."}, "notes": ["The spectrum is that of independent particles, without local fields or spin–orbit coupling. The free electrons' damping isn't calculated, but taken as 0.1 eV. The transitions between bands are smeared by 0.1 eV, and their lifetimes, which would smooth peaks and dips, are left out.", "A reflectance is a flat surface's at normal incidence, and the colour is that of its mirror reflection in daylight. They and ε are means over polarisations. The film is free-standing and has that mean ε, and the sunlight is AM1.5G. The sphere is far smaller than the wavelength, and a value for a range is a mean over photon energy.", "The 4f electrons of Sm are held in the core, so every transition from or to them is missing.", "The remaining notes are on the crystal's structure and ground state.", "Sm is calculated as trivalent, with its 4f electrons held in the core, so their moment and levels are left out. Its PAW file is pslibrary's, regenerated with an added f projector that was set by agreement with VASP."], "caution": "Some of these results are doubtful; see the notes after them.", "values": {"unscreened_plasma_energy_of_free_electrons_eV": null, "lowest_plasmon_eV": null, "interband_onset_eV": null, "reflectance_percent": {"450 nm": 58, "550 nm": 46, "633 nm": 49, "650 nm": 49}, "permittivity_at_633_nm": {"ε1": 8.7, "ε2": 20}, "interband_ε2": {"0.5 eV": 30, "0.75 eV": 29, "1 eV": 21, "1.25 eV": 16, "1.5 eV": 15, "2 eV": 20, "3 eV": 11, "5 eV": 6.2}, "colour_CIELAB": {"L*": 75, "a*": 3, "b*": -7, "C*": 8}, "sunlight_absorbed_by_an_opaque_piece_percent": 51, "daylight_through_a_10_nm_film_percent": 24, "absorption_of_a_small_sphere_in_water_um2_per_um3": {"400 to 700 nm": 14, "700 to 1350 nm": 5.3}, "mean_interband_ε2_from_800_to_2500_nm": 22}, "structure": {"cell": {"a": 5.013}, "sites": [["Sm", "3c", 0, 0.5, 0.5], ["Al", "1a", 0, 0, 0], ["C", "1b", 0.5, 0.5, 0.5]], "relaxed_in": "r²SCAN", "starting_structure": "a calculated one from the Materials Project"}, "ground_state": {"method": "r²SCAN", "program": "our DFT code", "energy_above_hull_meV_per_atom": 0, "magnetic_order_without_4f_moments": "none"}, "notes_on_the_results": {"notes": ["In this method it is a semimetal, whose few free carriers depend on how the Fermi level is smeared. Their plasma energy comes out about 1.4 eV, which is too rough to count as a value, and the plasmon gets none either.", "Up to 8 eV, the mean ε₂ of the transitions between bands has local peaks of 24 at 2.5 eV and 5.1 at 6.4 eV. It is already over 1 at 0.3 eV, the lowest energy that is looked at, so no onset is given.", "Between 0.5 and 5 eV, a small sphere of it in water absorbs with its most prominent peak at 3.32 eV, where its cross-section for each volume is 38 μm² per μm³ and ε is −1.5 + 8.8i. By 5 eV that cross-section has risen further, to 87. The sphere's plasmon needs ε₁ near −3.5 and a small ε₂."]}, "run_times": {"this_property": ["Our DFT code, r²SCAN single point with independent-particle optics (5 atoms, 500 k-points, 51 empty bands): 56 s on 4 vCPUs (AMD EPYC)."]}}